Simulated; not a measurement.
{"material": "amorphous Al₅₆Lu₃₃Ti₁₁ oxide", "nominal_atomic_percent": {"Al": 21.92, "Lu": 12.92, "O": 60.86, "Ti": 4.31}, "how_its_cells_were_made": "The learned potential PET-MAD-S 1.6 cooled 6 melts of about 100 atoms (starting temperature 3300 to 4200 K) at 72 to 93 K/ps, with its pressure corrected to DFT's, to 45% of their starting temperature, and then to 300 K in a few ps. VASP, in r²SCAN+rVV10 without spin, then relaxed each glass's atoms and volume at 0 K. Springs kept the hot anions from pairing. So fast a quench leaves more disorder than a real glass has, and the composition may really crystallise or unmix.", "cell": "Number 5 of 6. One cell's values scatter about the glass's.", "atoms_in_the_cell": {"Al": 21, "Lu": 13, "O": 59, "Ti": 4}, "structure": {"method": "A learned potential's quench, last relaxed in r²SCAN+rVV10 by our DFT code.", "cubic_cell_side_angstrom": 10.492, "positions_angstrom": {"Al": [[3.35, 0.81, 10.49], [0.44, 9.11, 8.93], [1.63, 8.54, 6.74], [3.67, 4.58, 10.18], [4.89, 7.71, 3.11], [1.23, 3.2, 5.25], [1.82, 3.85, 2.11], [8.83, 3.19, 6.65], [5.32, 6.87, 6.15], [0.25, 1.66, 2.27], [9.38, 0.22, 7.16], [9.14, 9.98, 0.76], [6.4, 6.75, 8.99], [4.55, 4.44, 3.91], [7.03, 4.91, 5.64], [4.27, 1.36, 2.95], [3.33, 5.86, 1.88], [7.77, 8.99, 9.11], [1.42, 0.44, 4.84], [9.59, 5.33, 4.76], [3.99, 9.63, 4.89]], "Lu": [[7.03, 5.83, 1.81], [3.19, 0.97, 7.47], [0.85, 5.44, 7.79], [2.36, 9.53, 2.28], [5.75, 9.74, 0.93], [0.22, 6.72, 0.52], [4.07, 4.29, 7.4], [7.14, 2.47, 3.32], [6.37, 1.2, 6.39], [2.22, 6.51, 4.66], [0.2, 2.17, 9.65], [6.26, 2.53, 0.05], [3.5, 7.92, 9.29]], "O": [[0.23, 6.4, 3.99], [0.59, 8.29, 2.03], [0.72, 0.19, 3.25], [5.83, 1.19, 1.99], [7.24, 3.11, 5.43], [3.04, 1.14, 1.69], [4.91, 2.76, 3.84], [1.56, 5.53, 1.54], [4.69, 2.38, 6.99], [5.02, 3.87, 9.36], [9.65, 6.19, 6.35], [10.41, 0.3, 8.56], [9.49, 8.71, 10.01], [3.4, 9.46, 0.31], [3.12, 7.44, 2.74], [7.7, 4.54, 7.32], [7.29, 0.47, 4.56], [7.11, 5.57, 10.08], [5.0, 6.54, 7.86], [9.99, 3.7, 5.33], [4.97, 0.88, 9.86], [0.64, 2.99, 1.11], [2.1, 9.18, 5.17], [2.27, 6.95, 6.79], [7.96, 5.22, 4.1], [10.11, 0.3, 5.53], [1.26, 2.81, 3.51], [4.46, 7.77, 4.95], [4.55, 9.52, 3.14], [7.94, 7.31, 8.3], [2.51, 4.68, 8.87], [8.74, 9.46, 2.41], [10.08, 3.56, 7.93], [2.89, 4.85, 3.55], [9.09, 1.63, 3.02], [6.18, 7.86, 1.94], [5.08, 5.81, 2.9], [10.43, 8.55, 7.26], [8.0, 9.58, 7.39], [1.68, 1.7, 6.1], [10.43, 0.62, 0.78], [8.32, 2.99, 9.88], [8.33, 1.62, 7.22], [1.38, 7.64, 9.49], [6.02, 8.39, 9.56], [5.16, 5.11, 5.54], [3.47, 3.95, 1.3], [7.02, 6.82, 5.92], [4.73, 10.18, 6.38], [6.79, 3.75, 1.72], [3.93, 6.3, 0.21], [9.01, 8.5, 4.77], [9.96, 5.48, 9.52], [7.61, 10.31, 10.41], [2.31, 9.48, 8.05], [2.31, 1.6, 9.34], [3.19, 0.65, 4.25], [2.09, 4.51, 6.05], [8.98, 6.7, 1.87]], "Ti": [[8.64, 7.73, 6.54], [8.94, 0.02, 4.03], [8.46, 4.57, 9.09], [9.68, 7.84, 3.06]]}}, "density": {"method": "The volume that VASP's r²SCAN+rVV10 gave after the learned potential's quench.", "known_error": "It was 4% from the measured density (root mean square) in 45 oxide glasses and dense films.", "g_per_cm3": 5.72}, "thermal_conductivity": {"method": "Calculated by the harmonic theory of Allen and Feldman, in r²SCAN+rVV10 without spin, by our plane-wave PAW DFT code. That relaxed the cell's atoms again at its volume, to 0.003 eV/Å, and found its force constants by perturbation theory, at 500 eV and Γ. They were interpolated to 4×4×4 wavevectors, with the long-ranged forces of the Born charges. A mode's diffusivity sums its couplings to the others by the heat flux, and we gave that sum's delta function a Gaussian's standard deviation of 1.3 meV, which is four spacings of the lower half of the modes. The modes have Bose–Einstein statistics, and the structure is frozen at every temperature. Anharmonicity, the long free paths of sound waves, any electrons' heat and a film's interfaces are left out.", "known_error": "It usually reads low, and it failed its check on films. For about 55 bulk oxide glasses at room temperature, it gave a median 0.8 of the measured value, and 0.65 to 1.1 for eight in ten. About a quarter of those were measured as diffusivities, which we multiplied by our own heat capacities. For 19 oxide and nitride films the median was 0.8 too, but that range was 0.5 to 1.6, and it predicted the changes between one laboratory's films no better than assuming none. In–Zn and In–Ga–Zn oxides read 0.45 to 0.75, and no oxide of Hf or Zr could be checked. Other temperatures are nearly unchecked, and the cold values can be much lower still, as Si₃N₄'s was at 100 K.", "at_300_k_w_per_m_k": 0.853, "along_x_y_and_z_at_300_k_w_per_m_k": [0.776, 0.912, 0.87], "by_temperature_w_per_m_k": {"100 K": 0.367, "150 K": 0.535, "200 K": 0.671, "250 K": 0.775, "300 K": 0.853, "400 K": 0.955, "500 K": 1.01, "600 K": 1.05}}, "dielectric_response": {"method": "Perturbation theory in r²SCAN+rVV10 by our DFT code, on a shifted 2×2×2 mesh, with the ions' part from the harmonic modes at Γ. One soft mode can dominate that part in a cell.", "known_error": "These weren't themselves checked against measurements. In 356 oxide cells both constants were a median 2% above those of a method in VASP, whose static constant erred by about 25% against measured oxides. That one was 1.6 to 1.8 times too high for five of nine films with much La or Zr, and only 0.4 to 0.6 of the four highest measured constants, those of Nb₂O₅, SrTa₂O₆, LaLuO₃ and a bismuth borate.", "electronic_dielectric_constant": 3.49, "static_dielectric_constant": 13.2, "mean_born_charges_e": {"Al": 2.78, "Lu": 3.68, "O": -2.09, "Ti": 4.36}}, "run_times": ["r²SCAN+rVV10 relaxation, perturbation theory with a field and Allen–Feldman sums in our DFT code (97 atoms): 475 s on 16 vCPUs (AMD EPYC)."]}